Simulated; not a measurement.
{"formula": "Li2TaNbO6", "space_group": "R3", "property": "core-level binding energy in X-ray photoemission", "of": {"line": "O 1s"}, "method": {"name": "HSE06 without the valence electrons' spin–orbit coupling, with a core electron taken out of one atom in a supercell of 80 atoms, and the valence electrons relaxed (ΔSCF)", "program": "dft", "known_error": "In our tests without moments, this calculation in HSE06 missed 25 measured lines of B to Ti by 0.45 eV on average, mostly on the low side."}, "notes": ["The hole leaves the supercell charged. The DFT code adds 0.46 eV for its periodic images, with the electrons' permittivity of 4.7 to 4.8 that it gives in r²SCAN.", "Counted from the valence band's top, an energy tells as much of that top as of the atom's charge, and a spectrum that is counted from the Fermi level would lie higher.", "The sites of O are numbered as the structure lists them, and a value without a site is the mean over its atoms.", "The energies are the calculation's own, with no measured line to set their scale. In the supercell, the DFT code's search for a lower state of the electrons was off. Satellites, vibrations and surfaces are left out.", "The remaining notes are on the crystal's structure and ground state.", "In a wide-gap oxide of Ti, V, Nb, Ta, Mo or W, the gap in r²SCAN is typically 0 to 15% below the measured edge of absorption, by our tests."], "structure": {"cell": {"a": 5.136, "c": 13.84}, "sites": [["Li", "3a", 0, 0, 0], ["Li", "3a", 0, 0, 0.4965], ["Ta", "3a", 0, 0, 0.7152], ["Nb", "3a", 0, 0, 0.2159], ["O", "9b", 0.0456, 0.3437, 0.7814], ["O", "9b", 0.0466, 0.7029, 0.2817]], "relaxed_in": "r²SCAN", "starting_structure": "an ordered model of a disordered alloy, made by putting other elements into a structure from the Materials Project or the Crystallography Open Database and relaxing it with the learned potential PET-OMat"}, "values": {"binding_energy_from_the_valence_band_top_eV": 526.2, "binding_energy_from_the_valence_band_top_by_site_eV": {"O1": 526.16, "O2": 526.23}, "counted_from": "the valence band's top"}, "ground_state": {"method": "r²SCAN", "program": "dft", "energy_above_hull_meV_per_atom": 2, "magnetic_order": "none"}, "notes_on_the_results": {"notes": ["The same calculation in plain r²SCAN gives a mean of 527.59 eV. Part of that difference is the core's own, and alike in all of the element's crystals."]}, "run_times": {"this_property": ["HSE06 single point (10 atoms, 72 k-points): 13 s on 16 vCPUs (AMD EPYC).", "r²SCAN DFPT permittivity and Born charges with their ground state (10 atoms, 98 k-points, further k-points of its own for the field's response): 8 s on 16 vCPUs (AMD EPYC).", "pydefect, image-charge correction: 2 s on 4 vCPUs (Intel Xeon).", "HSE06 ΔSCF core-level binding energy from a ground state and a spin-polarised core-hole run, 2 runs (80 atoms, 9 k-points): 17 to 19 min each on 32 vCPUs (AMD EPYC).", "r²SCAN single point (10 atoms, 72 k-points): 5 s on 4 vCPUs (AMD EPYC).", "r²SCAN ΔSCF core-level binding energy from a ground state and a spin-polarised core-hole run, 2 runs (80 atoms, 9 k-points): 78 s to 1.9 min each on 16 vCPUs (AMD EPYC).", "Together these used 21 vCPU-hours."]}}